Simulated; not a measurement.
{"formula": "CsAu3Se2", "space_group": "P-3m1", "property": "lattice thermal conductivity", "of": {"temperature_K": 600}, "method": {"name": "the phonons' Boltzmann equation with three-phonon, four-phonon and isotope scattering, and wave-like tunnelling between branches, on forces from r²SCAN+rVV10", "program": "The DFT code, phono3py 4.13 and FourPhonon 1.3, with our own scripts for the force constants", "known_error": "In our tests near 300 K, some in PBEsol, crystals that were too anharmonic for this method or had imaginary modes came out at 0.3 to 4 times the measured value."}, "notes": ["Wavevectors q are in the reciprocal axes of the conventional cell.", "The values leave out spin–orbit coupling.", "The remaining notes are on the crystal's structure and ground state.", "The gap in r²SCAN+rVV10 is typically 20 to 30% too narrow, by our tests.", "With spin–orbit coupling a gap in r²SCAN+rVV10 is usually too narrow, so it needn't be nearer the real one than the gap without."], "caution": "Some of these results are doubtful; see the notes after them.", "structure": {"cell": {"a": 6.282, "c": 5.144}, "sites": [["Cs", "1a", 0, 0, 0], ["Au", "3f", 0.5, 0, 0.5], ["Se", "2d", "1/3", "2/3", 0.1796]], "relaxed_in": "r²SCAN+rVV10", "starting_structure": "a measured one from the Crystallography Open Database"}, "values": {"conductivity_W_per_m_K": null}, "ground_state": {"method": "r²SCAN+rVV10", "program": "dft", "energy_above_hull_meV_per_atom": 0, "magnetic_order": "none"}, "notes_on_the_results": {"notes": ["The conductivity isn't settled, since in displacements as large as thermal motion's at 600 K the cubic forces are 35.6% of the harmonic ones, and we trust force constants of the lattice at rest only up to 30%. The fitted force constants give no imaginary phonon.", "Its phonons' widths are on average 17.7% of their frequencies, counting none as over 100%, where we trust this perturbation theory only up to 8%. Without four-phonon scattering, whose calculated rates are unsure once they are so high, the mean width would be 6.3%. The solution itself came to 0.27 W/(m K), as a mean over directions. That and the figures below may be far off, and count as no values. In our tests, crystals that were too anharmonic mostly came out at 0.4 to 0.9 times their measured conductivities, but CuI at 4 times. The force constants were fitted to the forces in 124 randomly displaced supercells, with Born charges found by perturbation theory with r²SCAN.", "By direction, the solution came to 0.29 W/(m K) in the plane of a and b, and 0.24 along c.", "The heat capacity is 1.40 MJ/(m³ K). In displacements as large as classical thermal motion's, the cubic forces are 36% of the harmonic ones. The strongest bonds set that figure, which says little of a loosely held atom. Over all the modes, most of which carry little heat, the phonons' widths are on average 17.7% of their frequencies, and would be 6.3% without four-phonon scattering. Four-phonon collisions make 43% of the scattering of those that carry the heat.", "Half of the heat is carried by phonons below 19 cm⁻¹, and nine tenths below 58, in a spectrum that reaches 247 and whose widest gap runs from 70 to 167. Half is carried by free paths of over 3.1 nm, in modes that hold 1.5% of the heat capacity. Half is carried by phonons that are faster than 1.2 km/s, and half by those that live longer than 2.5 ps. These medians follow whichever modes still carry the heat, so more scattering can raise them.", "By frequency, in steps of 20 cm⁻¹ from zero, the shares of the heat are 55, 27, 9, 2, 0, 0, 0, 0, 2 and 3%, with 3% above 200. By branch, counted from the lowest at each wavevector, the first 6 carry 28, 30, 23, 1, 0 and 0%, and the other 12 together 17%.", "These are the 8 modes with the largest shares of the heat on this mesh of 1,815 wavevectors, each with its number of equivalent wavevectors, its frequency, speed and lifetime, and their joint share: branch 2 at q = (1/11, 0, 0), ×6, 7 cm⁻¹, 1.5 km/s, 17 ps, 3.7%; branch 3 at q = (1/11, 0, 0), ×6, 11 cm⁻¹, 2.1 km/s, 5.6 ps, 2.6%; branch 3 at q = (0, 0, 1/15), ×2, 7 cm⁻¹, 1.5 km/s, 40 ps, 2.5%; branch 1 at q = (1/11, 0, 0), ×6, 6 cm⁻¹, 1.3 km/s, 12 ps, 2.2%; branch 3 at q = (1/11, 0, 1/15), ×6, 13 cm⁻¹, 1.7 km/s, 8.3 ps, 2.1%; branch 1 at q = (1/11, 0, 1/15), ×6, 6 cm⁻¹, 1.7 km/s, 8.1 ps, 1.9%; branch 2 at q = (1/11, 1/11, 1/15), ×12, 12 cm⁻¹, 1.8 km/s, 4.1 ps, 1.8%; branch 1 at q = (1/11, 1/11, 1/15), ×12, 9 cm⁻¹, 1.3 km/s, 7.0 ps, 1.6%. The modes nearest Γ also stand for the longer waves that the mesh misses, so their shares, and those of the lowest frequencies, depend on the mesh. The four-phonon rates are sampled at random, so the lifetime and share of a mode that is scattered mostly that way can be far off.", "It would be 60% higher without four-phonon scattering, the same with one isotope of each element, and the same by relaxation times, which treat every collision as resisting the flow. Tunnelling between modes gives 46% of it, or 0.12 W/(m K), which is left out of the shares of the heat above. Our own correction for the longest sound waves, which phono3py's mesh samples poorly, gives 5% of the conductivity. In grains of 100 nm, whose walls scatter every phonon, it is 0.26 W/(m K), or 96% as much. That includes 0.12 W/(m K) of tunnelling, which was calculated again with the walls' scattering added to the modes' widths. Of the heat in those grains, tunnelling aside, half is carried below 19 cm⁻¹ and nine tenths below 60, and the lowest three branches carry 80%. With tunnelling, the conductivity within such a grain is 0.28 W/(m K) along a, 0.28 along b and 0.22 along c. Tunnelling isn't calculated again for the mean values without four-phonon scattering and with one isotope of each element, but is held at 0.12 W/(m K).", "By the fitted force constants, the lowest optical mode at Γ is 42 cm⁻¹, moving the atoms mostly along c, with 85% of its kinetic energy on Cs and 12% on Au; and the lowest mode of the waves that double the cell, at L, is 20 cm⁻¹, moving the atoms mostly perpendicular to c, with 63% of its kinetic energy on Au, 21% on Se and 17% on Cs. Under 40 cm⁻¹ the fit can be off by tens of cm⁻¹, and can hide a weak instability. A mode can be low because its atoms are heavy, so these shares needn't show which atom is held most loosely.", "At 600 K its phonons are strongly damped. Heat then also shifts their frequencies, which is left out, and can change the value by a third or more.", "A separate calculation of its harmonic spectrum, by frozen waves, found no imaginary mode at its own wavevectors."]}, "run_times": {"this_property": ["Drawing of randomly displaced supercells: 1 s on 4 vCPUs (AMD EPYC).", "r²SCAN+rVV10 single point, 76 runs: from 11 s (30 atoms, 2×2×2 k-mesh) to 18 s (24 atoms, 16 k-points) on 16 vCPUs (AMD EPYC), summing to 18 min.", "r²SCAN+rVV10 single point, 52 runs: from 19 s (18 atoms, 12 k-points) to 38 s (30 atoms, 6 k-points) on 4 vCPUs (AMD EPYC), summing to 23 min.", "r²SCAN DFPT permittivity and Born charges with their ground state (6 atoms, 150 k-points, further k-points of its own for the field's response): 23 s on 16 vCPUs (AMD EPYC).", "phono3py and FourPhonon, phonon Boltzmann transport with three-phonon scattering and randomly sampled four-phonon processes, after a fit of force constants to given forces (6 atoms, 1,815 three-phonon q-points): 3.5 min on 16 vCPUs (AMD EPYC).", "Together these used 7.4 vCPU-hours."]}}